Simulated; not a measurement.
{"formula": "Rb6OTe2", "space_group": "P-3m1", "property": "orbital make-up of the electronic states", "method": {"name": "r²SCAN+rVV10, with Löwdin's projections of the states", "program": "our DFT code", "known_error": "In our tests on 61 crystals, our DFT code and VASP agreed within 0.05 eV on a centre and 1 point on a share nine times in ten, but another choice of orbitals often changes a share by 10 to 60% of itself, and typically moves a centre by 0.1 eV, or by 0.3 for an early metal's d and 0.7 for a metal's p."}, "notes": ["Our DFT code projects the states on free atoms' orbitals, made orthogonal by Löwdin's method, and our own script averages over energy, so counts and shares are approximate.", "A shell's centre is the mean energy of the middle 80% of its filled states, over all its element's atoms, and its marks are the means around their 10% and 90% points. Its count includes its share of the bonds, so a formally empty shell has one too.", "What a shell has below the lowest energy that is counted, as in the 2s bands of N, O and F, is left out, so its count can be short.", "Energies are from the valence-band top, and states are counted down to −12 eV, or −17 for Rb 4p and Te 5s. A shell may have gaps between its marks, so its centre is a mean and needn't be a level. Weight in a distant band can pull a mark far out, and the centre too.", "The shares of the highest filled and the lowest empty state are means over any states that are degenerate with them. Those within 0.3 eV can differ, since a flatter band nearby can outweigh that state.", "These states are calculated without spin–orbit coupling, which would split Rb 4p and Te 5p.", "The remaining notes are on the crystal's structure and ground state.", "The gap in r²SCAN+rVV10 is typically 20 to 30% too narrow, by our tests."], "caution": "Some of these results are doubtful; see the notes after them.", "values": {"filled_shells": {"Rb 4p": {"electrons_per_atom": 6.0, "centre_eV": -11.19, "lower_mark_eV": -11.6, "upper_mark_eV": -10.8}, "O 2p": {"electrons_per_atom": 5.4, "centre_eV": -0.11, "lower_mark_eV": -0.4, "upper_mark_eV": 0.0}, "Te 5s": {"electrons_per_atom": 1.8, "centre_eV": -9.11, "lower_mark_eV": -9.5, "upper_mark_eV": -9.1}, "Te 5p": {"electrons_per_atom": 5.3, "centre_eV": -0.78, "lower_mark_eV": -1.2, "upper_mark_eV": -0.5}}, "shares_within_0.3_eV_of_the_valence_band_top_percent": {"O 2p": 83, "Te 5p": 8, "the rest": 9}, "shares_within_0.3_eV_of_the_conduction_band_bottom_percent": {"Te 5s": 13, "Te 5p": 5, "O 2p": 1, "the rest": 81}, "shares_of_the_highest_filled_state_percent": {"O 2p": 79, "Te 5p": 14, "the rest": 7}, "shares_of_the_lowest_empty_state_percent": {"Te 5s": 15, "Te 5p": 1, "the rest": 84}}, "structure": {"cell": {"a": 7.793, "c": 6.181}, "sites": [["Rb", "6i", 0.1718, 0.8282, 0.2268], ["O", "1a", 0, 0, 0], ["Te", "2d", "1/3", "2/3", 0.7383]], "relaxed_in": "r²SCAN+rVV10", "starting_structure": "a calculated one from the Alexandria database"}, "ground_state": {"method": "r²SCAN+rVV10", "program": "our DFT code", "energy_above_hull_meV_per_atom": 0, "magnetic_order": "none"}, "notes_on_the_results": {"notes": ["The highest energy at which Rb 4p holds most of the states is −10.71 eV, and the next band begins 1.40 eV above that.", "The rest of the states lies in shells that aren't named, such as most elements' outer s, or in no orbital, as between the atoms. At the conduction-band bottom it is so large that the named shells are a poor description. Most metals' empty p shells aren't projected on, so their neighbours' counts and shares take in part of that weight."]}, "run_times": {"this_property": ["Our DFT code, r²SCAN+rVV10 single point with density of states (9 atoms, 4×4×4 k-mesh, 9×9×9 k-mesh for the density of states): 32 s on 16 vCPUs (Intel Xeon)."]}}